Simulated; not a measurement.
{"formula": "Li5PaO5", "space_group": "C2/m", "property": "effective masses", "method": {"name": "r²SCAN without spin–orbit coupling or phonons, as the bare bands' conductivity masses, averaged over each edge's carriers at 300 K", "program": "The DFT code and BoltzTraP2 26.3.1"}, "notes": ["A carrier's mass is the harmonic mean over directions.", "The distance to the next band is the least at one k-point, among the states within 0.1 eV of the edge.", "In reality an actinide's 5f bands are much changed by spin–orbit coupling and by correlation, which are left out, so the figures for any edge that is made of them are only a rough guide.", "Coordinates of k are in the reciprocal axes of the conventional cell.", "The remaining notes are on the crystal's structure and ground state.", "Few compounds of Pa have been made, so a missing competing phase is likelier than usual.", "Where empty 5f levels set the gap, that in r²SCAN can be far narrower than a hybrid functional's, and we haven't tested it against measurement.", "With spin–orbit coupling a gap in r²SCAN is usually too narrow, so it needn't be nearer the real one than the gap without."], "caution": "Some of these results are doubtful; see the notes after them.", "values": {"electron_mass_mₑ": 3.3, "electron_masses_by_direction_mₑ": {"along c": 1.9, "along b": 2.9, "normal to the bc plane": 20}, "electron_density_of_states_mass_mₑ": 6.2, "effective_density_of_conduction_states_at_300_K_per_cm3": 3.9e+20, "conduction_bottom_at": "near k = (0, 0.59, 0)", "distance_to_the_next_conduction_band_eV": 0.62, "hole_mass_mₑ": 2.2, "hole_masses_by_direction_mₑ": {"at 3° from c": 1.2, "at 3° from the normal to the bc plane": 2.5, "along b": 5.7}, "hole_density_of_states_mass_mₑ": 2.7, "effective_density_of_valence_states_at_300_K_per_cm3": 1.1e+20, "valence_top_at": "zone-boundary point k = (1, 0, −0.5)", "distance_to_the_next_valence_band_eV": 0.09}, "structure": {"cell": {"a": 10.162, "b": 4.373, "c": 6.1, "beta": 111.26}, "sites": [["Li", "2a", 0, 0, 0], ["Li", "4i", 0.2792, 0, 0.1528], ["Li", "4i", 0.3093, 0, 0.642], ["Pa", "2c", 0, 0, 0.5], ["O", "2d", 0, 0.5, 0.5], ["O", "4i", 0.1483, 0, 0.3153], ["O", "4i", 0.1739, 0, 0.8235]], "relaxed_in": "r²SCAN", "starting_structure": "a calculated one from the Alexandria database"}, "ground_state": {"method": "r²SCAN", "program": "dft", "energy_above_hull_meV_per_atom": 19, "magnetic_order": "none"}, "notes_on_the_results": {"notes": ["With spin–orbit coupling the valence top is at Γ, so the holes' masses may differ from these."], "on_the_method": {"known_error": "We have no test on bands as narrow as its electrons', whose masses depend strongly on the functional, and whose real carriers often hop as small polarons."}}, "run_times": {"this_property": ["r²SCAN single point with band energies (11 atoms, 72 k-points, bands at 134 k-points): 9 s on 4 vCPUs (Intel Xeon).", "r²SCAN single point with band energies, 4 runs (11 atoms, 72 k-points): from 5 s (bands at 221 k-points) to 8 s (bands at 288 k-points) on 16 vCPUs (Intel Xeon), summing to 24 s.", "BoltzTraP2, band interpolation and Boltzmann transport (11 atoms, 5 bands, 603 irreducible k-points): 11 s on 4 vCPUs (Intel Xeon).", "Together these used 7.7 vCPU-minutes."]}}